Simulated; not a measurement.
{"formula": "FeSi2", "space_group": "P4/mmm", "property": "plasma frequency and Fermi velocity", "method": {"name": "r²SCAN", "program": "The DFT code and BoltzTraP2 26.3.1", "known_error": "In our tests on 28 metals, its plasma frequencies missed the measured ones by 13% in the median and were mostly too high, most of all in the magnets Fe and FeSn, at 1.7 and 2.6 times the measured."}, "notes": ["BoltzTraP2 interpolated the bands from 1183 irreducible k-points. The sums over the Fermi surface are at 300 K, without spin–orbit coupling. The plasma frequency is Drude's, unscreened. All electrons are taken to have one mean free path λ, which isn't calculated. Correlations that make electrons heavier are left out.", "These are the figures of the magnetic order that is given, and can change much with that order.", "The remaining notes are on the crystal's structure and ground state.", "A real form can lie above another if it is made at high pressure or temperature. DFT can also misrank two forms, as r²SCAN puts rutile above anatase, and hcp Co above bcc.", "r²SCAN puts the magnetic metals Cr, Fe and Co too low in energy beside many of their compounds, so one that has been made can seem unstable, most of all where that element is among its competing phases."], "caution": "Some of these results are doubtful; see the notes after them.", "structure": {"cell": {"a": 2.684, "c": 5.102}, "sites": [["Fe", "1a", 0, 0, 0], ["Si", "2h", 0.5, 0.5, 0.2708]], "relaxed_in": "r²SCAN", "starting_structure": "a calculated one from the Materials Project"}, "values": {"plasma_frequency_eV": 2.78, "rms_fermi_velocity_1e5_m_per_s": 3.31, "resistivity_times_mean_free_path_1e-16_ohm_m2": 26.7, "lowest_plasma_frequency_eV": 2.59, "highest_plasma_frequency_eV": 3.11, "resistivity_times_mean_free_path_along_best_axis_1e-16_ohm_m2": 18.5, "resistivity_times_mean_free_path_along_worst_axis_1e-16_ohm_m2": 34.2, "spin_polarisation_of_current_percent": 6}, "ground_state": {"method": "r²SCAN", "program": "dft", "energy_above_hull_meV_per_atom": 71, "magnetic_order": "ferromagnetic", "kind_of_order_is_decided_in_this_method": false}, "notes_on_the_results": {"notes": ["The plasma frequency is 2.59 eV in the ab plane and 3.11 along c, with a root mean square of 2.78.", "The resistivity times λ is 34.2 × 10⁻¹⁶ Ω m² in the ab plane and 18.5 along c, with a harmonic mean of 26.7.", "The mean plasma frequency is 2.02 eV for the majority spin and 1.91 eV for the minority spin, which add in squares. In these sums the two spins have 0.29 and 0.04 states per eV and atom, with root-mean-square velocities of 2.56 and 6.68 × 10⁵ m/s. With one relaxation time, the current's spin polarisation is 6%, in favour of the majority spin.", "A check of the slopes at some points suggests that the interpolation makes the plasma frequency about 3% too high.", "The remaining notes are on the crystal's structure and ground state.", "The crystal lies 71 meV per atom above another structure of this formula, a measured one (COD 2106045) in space group Cmce.", "The magnetic order is undecided, since the lowest states are too close to rank with confidence. DFT often gives a metal weak moments that the real one lacks, so this one's may not be real."]}, "run_times": {"this_property": ["r²SCAN single point with band energies, 3 runs (3 atoms, 6,400 k-points, spin-polarised): from 17 s (bands at 192 k-points) to 69 s (bands at 320 k-points) on 4 vCPUs, summing to 1.9 min.", "r²SCAN single point with band energies, 2 runs (3 atoms, 6,400 k-points, spin-polarised): 9 s (bands at 450 k-points) and 10 s (bands at 1,183 k-points) on 16 vCPUs (AMD EPYC).", "BoltzTraP2, band interpolation and Boltzmann transport, 3 runs (3 atoms, 5 bands): from 9 s (192 irreducible k-points) to 13 s (1,183 irreducible k-points) on 4 vCPUs (Intel Xeon), summing to 31 s.", "Together these used 15 vCPU-minutes."]}}